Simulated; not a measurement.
{"formula": "Y4CICl4", "space_group": "C2/m", "property": "relaxed structure and formation energy", "method": {"name": "r²SCAN+rVV10", "program": "dft"}, "notes": ["A learned potential took the relaxation's first steps, and DFT finished it. No distortion of lower symmetry was looked for, except any that an order of spins or orbitals brings, so the crystal may be unstable against one.", "The values with spin–orbit coupling rest on a further run, with no atom moved. All the others leave it out.", "The hull is built from a list of measured and predicted phases of these elements, in the same method. Most of those were relaxed by a learned potential and then loosely by DFT, which in a few left the potential's cell as it was.", "In our tests the cohesive energies of 22 transition metals missed by 0.4 eV per atom on average, and a compound carries its elements' errors in proportion.", "The states at the Fermi level are averaged over about 0.1 eV.", "A label such as Y1 counts that element's sites, in the structure's order.", "Our list of phases has no other structure of this formula, so none was compared."], "structure": {"cell": {"a": 16.69, "b": 3.792, "c": 8.33, "beta": 106.05}, "sites": [["Y", "4i", 0.1488, 0, 0.0791], ["Y", "4i", 0.5028, 0, 0.1954], ["C", "2a", 0, 0, 0], ["I", "2c", 0, 0, 0.5], ["Cl", "4i", 0.3301, 0, 0.1481], ["Cl", "4i", 0.3258, 0, 0.6791]], "relaxed_in": "r²SCAN+rVV10", "before_relaxation": {"source": "a calculated one from the Open Quantum Materials Database", "space_group": "C2/m", "cell": {"a": 17.007, "b": 3.819, "c": 8.483, "beta": 104.12}, "sites": [["Y", "4i", 0.1448, 0, 0.0754], ["Y", "4i", 0.4994, 0, 0.1916], ["C", "2a", 0, 0, 0], ["I", "2c", 0, 0, 0.5], ["Cl", "4i", 0.3284, 0, 0.1434], ["Cl", "4i", 0.3336, 0, 0.6897]]}}, "values": {"formation_energy_eV_per_atom": -1.898, "energy_above_hull_meV_per_atom": 22, "cohesive_energy_eV_per_atom": 5.08, "band_gap_eV": 0.0, "states_at_fermi_level_per_eV_per_atom": 0.4, "unenhanced_sommerfeld_coefficient_mJ_per_K2_per_mol_of_atoms": 0.93, "density_g_per_cm3": 4.17, "volume_Å3_per_atom": 25.34, "magnetic_order": "none", "formation_energy_with_spin_orbit_eV_per_atom": -1.895, "band_gap_with_spin_orbit_eV": 0.0, "states_at_fermi_level_with_spin_orbit_per_eV_per_atom": 0.4, "dimensions_of_bonding": 3, "is_polar": false, "nearest_neighbours_Å": {"Y–C": 2.39, "Y–Cl": 2.71, "Y–I": 3.18}, "neighbours": {"Y1": "1 C at 2.39 Å, 5 Cl (2 at 2.71, 2 at 2.77 and 1 at 2.92 Å) and 4 Y (2 at 3.43 and 2 at 3.47 Å) [YCCl₅ octahedron, angles 79 to 98°]", "Y2": "2 C at 2.49 Å (99° apart), 2 Cl at 2.76 and 2.80 Å, 2 I at 3.18 Å and 5 Y (1 at 3.23, 2 at 3.43 and 2 at 3.47 Å) [YC₂Cl₂I₂ octahedron, angles 73 to 99°]", "C": "6 Y (2 at 2.39 and 4 at 2.49 Å)", "I": "4 Y at 3.18 Å", "Cl1": "4 Y (2 at 2.77, 1 at 2.80 and 1 at 2.92 Å)", "Cl2": "3 Y (2 at 2.71 and 1 at 2.76 Å)"}, "lowest_mixture_of_other_formulas": [{"formula": "Y3CCl3", "space_group": "I4_132", "share_of_atoms": 0.56, "formation_energy_eV_per_atom": -1.896, "structure_is_by_analogy": true}, {"formula": "Y7C2Cl10", "space_group": "C2/m", "share_of_atoms": 0.19, "formation_energy_eV_per_atom": -2.16, "structure_is_by_analogy": true}, {"formula": "YI2", "space_group": "R3m", "share_of_atoms": 0.15, "formation_energy_eV_per_atom": -1.493, "structure_is_from": "Alexandria"}, {"formula": "Y2Cl3", "space_group": "C2/m", "share_of_atoms": 0.1, "formation_energy_eV_per_atom": -2.239, "structure_is_from": "the Materials Project"}], "energy_above_that_mixture_meV_per_atom": 22}, "notes_on_the_results": {"notes": ["Through its 1 C and 5 Cl, Y1 shares edges with 8 Y, and corners with 2 Y (Y–C/Cl–Y 177 to 180°). Through its 2 C, 2 I and 2 Cl, Y2 shares edges with 8 Y, and corners with 5 Y (Y–C/Cl/I–Y 177 to 180°).", "The formation energy is relative to hcp Y (ferromagnetic in r²SCAN+rVV10, unlike the real metal; the moments lower that metal by about 40 meV per Y atom), graphite, solid I₂ and Cl₂ molecules.", "Weak moments appear on a coarse mesh of k-points, but not on the finest."], "on_the_method": {"known_error": "On compounds with a large volume per atom in our tests, it missed measured formation enthalpies by 0.06 eV per atom and volumes by 1.7% on average. Its competing phases and elements may have used any of our builds. Put on one zero, their energies agreed within 0.13 meV per atom in nine of ten, but about one magnetic run in fifty ended in another state."}}, "run_times": {"relaxation_and_ground_state": ["The learned potential PET-MAD, first guess at the structure, which DFT may not use (10 atoms): 15 s on 4 vCPUs (AMD EPYC).", "r²SCAN+rVV10 single point, 2 runs (10 atoms): 11 s (80 k-points, light settings) and 19 s (36 k-points, spin-polarised) on 4 vCPUs (Intel Xeon).", "r²SCAN+rVV10 single point, 12 runs (spin-polarised): from 5 s to 62 s (both of those: 10 atoms, 80 k-points, light settings) on 16 vCPUs, summing to 4.0 min.", "r²SCAN+rVV10 relaxation, 2 runs (10 atoms, 160 k-points, spin-polarised, 6 steps): 23 s each on 16 vCPUs (Intel Xeon).", "r²SCAN+rVV10 single point with band energies (10 atoms, 192 k-points, bands at 239 k-points): 39 s on 16 vCPUs (Intel Xeon).", "r²SCAN+rVV10 single point with density of states (10 atoms, 80 k-points, 640-point k-mesh for the density of states): 9 s on 16 vCPUs (Intel Xeon).", "r²SCAN+rVV10+SOC single point with density of states (10 atoms, 80 k-points, 640-point k-mesh for the density of states): 39 s on 16 vCPUs (Intel Xeon).", "Together these used 1.7 vCPU-hours."]}}